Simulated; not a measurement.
{"formula": "K2S", "space_group": "Fm-3m", "property": "an insulator's quasiparticle gap, as photoemission measures it", "method": {"name": "G₀W₀, starting from the crystal as relaxed in r²SCAN+rVV10", "program": "dft", "settings": {"start": "r²SCAN"}, "as_run": ["G₀W₀ from r²SCAN, by the DFT code, on the structure that r²SCAN+rVV10 relaxed in the DFT code, with the screening's full dependence on frequency and without spin–orbit coupling or phonons."], "by_quantity": ["band gap, least direct gap: G₀W₀ from r²SCAN"], "in_general": "One step of many-body perturbation theory corrects a starting functional's band edges for screened exchange and correlation. Excitons, phonons and spin–orbit coupling, which usually lower absorption edges, are left out. Started from r²SCAN it averaged 0.1 eV above 24 simple solids' measured gaps, and started from HSE06 0.3, scattering by 0.2. From r²SCAN, shallow filled d levels left gaps too narrow, by 1.4 eV in CuCl and 0.5 in ZnO, probably partly because our basis is incomplete. The DFT code calculates the quasiparticle levels. Our own scripts extrapolate them in plane waves and k-points, interpolate the corrections onto the crystal's denser bands, and for heavy atoms may estimate spin–orbit coupling from its effect in r²SCAN."}, "notes": ["G₀W₀ from r²SCAN, by the DFT code, on the structure that r²SCAN+rVV10 relaxed in the DFT code, with the screening's full dependence on frequency and without spin–orbit coupling or phonons."], "values": {"band_gap_by_G₀W₀_from_r²SCAN_in_eV": 4.37, "least_direct_gap_by_G₀W₀_from_r²SCAN_in_eV": 4.53, "excess_of_the_least_direct_gap_over_the_band_gap_by_G₀W₀_from_r²SCAN_in_eV": 0.16}, "structure": {"cell": {"a": 7.358}, "sites": [["K", "8c", 0.25, 0.25, 0.25], ["S", "4a", 0, 0, 0]], "relaxed_in": "r²SCAN+rVV10", "starting_structure": "a measured one from the Crystallography Open Database"}, "notes_on_the_results": {"notes": ["Band gap by G₀W₀: 4.37 eV, indirect, from X to Γ. The least direct gap is 4.53 eV, at Γ.", "In r²SCAN without rVV10, G₀W₀'s two edge states lie 2.80 eV apart. With bare exact exchange in place of r²SCAN's exchange and correlation they would lie 9.0 eV apart, so screening takes back 4.6 eV. The quasiparticles' weights Z are 0.76 at the top and 0.84 at the bottom.", "Convergence: 64 k-points, with the screening and the empty bands cut off at 100 eV, give an unconverged 4.16 eV. Extrapolating the mesh, from 27 and 64 points, changes that by −0.01 eV. Extrapolating the basis, by runs with harder PAW files and cutoffs of up to 400 eV on a coarser mesh, and by a remainder that is fitted to higher cutoffs in small cells, changes it by +0.21 eV. The numerical error is about ±0.05 eV, mostly from the basis."], "on_the_method": {"caveats": ["The numerical error is about ±0.05 eV, mostly from the basis."], "uncertainty_of_the_calculation": {"band gap": "0.05 eV"}}}, "run_times": {"this_calculation": ["G₀W₀@r²SCAN quasiparticle energies with their ground state, 6 runs (3 atoms): from 3 s (2×2×2 k-mesh, 238 bands, 100 eV screening cutoff) to 4.0 min (2×2×2 k-mesh, 1,821 bands, 400 eV screening cutoff) on 4 vCPUs (AMD EPYC), summing to 5.3 min.", "r²SCAN+rVV10 single point with band energies (3 atoms, 5×5×5 k-mesh, bands at 3 k-points): 2 s on 4 vCPUs (AMD EPYC).", "Together these used 21 vCPU-minutes."]}}